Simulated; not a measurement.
{"formula": "AgCu2F4", "space_group": "C2/c", "property": "a calculation that gave no result", "of": {"calculation": "magnetocrystalline anisotropy", "settings": {"functional": "r2SCAN", "self-consistent": false}}, "method": {"name": "magnetocrystalline anisotropy, for the crystal as relaxed in r²SCAN+U (U = 3 eV on Cu)", "program": "dft"}, "notes": ["The remaining notes are on the crystal's structure and ground state.", "In our tests on five chlorides and bromides, the gap in r²SCAN with a U was up to 1.5 eV too narrow. We have tested no fluoride, whose gap may be several eV too narrow.", "r²SCAN+U can choose the wrong magnetic order, or give one to a crystal that really has none.", "Where Cu is beyond divalent, the gap and the moments can be false: r²SCAN with a U gave both to LaCuO₃, whose films are paramagnetic metals (Wang et al., arXiv:2504.07369, 2025).", "With a U, an order of the d orbitals can distort a crystal far more than it really does."], "caution": "The crystal's structure or ground state is in some doubt; see the notes after the results.", "structure": {"cell": {"a": 7.606, "b": 10.49, "c": 5.205, "beta": 123.22}, "sites": [["Ag", "4e", 0, 0.3864, 0.25], ["Cu", "4a", 0, 0, 0], ["Cu", "4c", 0.25, 0.25, 0], ["F", "8f", 0.1001, 0.2001, 0.5834], ["F", "8f", 0.2182, 0.4242, 0.8651]], "relaxed_in": "r²SCAN+U (U = 3 eV on Cu)", "starting_structure": "a calculated one from the Alexandria database"}, "ground_state": {"method": "r²SCAN+U", "program": "dft", "energy_above_hull_meV_per_atom": 140, "magnetic_order": "antiferromagnetic", "kind_of_order_is_decided_in_this_method": false}, "notes_on_the_results": {"notes": ["The anisotropy is not settled, since the spins' response to spin–orbit coupling comes out unstable. An unstable response may be the method's fault, or the calculated collinear order may be no minimum.", "The remaining notes are on the crystal's structure and ground state.", "The crystal's relaxation began in space group I4_1/a with 14 atoms in the primitive cell, and didn't keep that symmetry.", "The magnetic order is undecided, since a start with parallel spins from this structure ends lower.", "Against the structure on which the magnetic orders were first compared, the lowest one's relaxation strains the crystal by up to 15.6% and shifts atoms by up to 0.25 Å.", "Relaxed from the crystal's structure, a start with parallel spins ends as low or lower, so the magnetic order is in doubt."]}, "run_times": {"this_calculation": ["r²SCAN single point with force-theorem magnetic anisotropy, stopped by an error, 3 runs (28 atoms, 45 k-points, spin-polarised): 1.9 to 3.1 min each on 16 vCPUs (AMD EPYC), summing to 6.9 min."]}}